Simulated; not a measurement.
{"formula": "CaRh6Sb3As", "space_group": "P-6m2", "property": "orbital make-up of the electronic states", "method": {"name": "r²SCAN, with Löwdin's projections of the states", "program": "our DFT code", "known_error": "In our tests on 61 crystals, our DFT code and VASP agreed within 0.05 eV on a centre and 1 point on a share nine times in ten, but another choice of orbitals often changes a share by 10 to 60% of itself, and typically moves a centre by 0.1 eV, or by 0.3 for an early metal's d and 0.7 for a metal's p."}, "notes": ["Our DFT code projects the states on free atoms' orbitals, made orthogonal by Löwdin's method, and our own script averages over energy, so counts and shares are approximate.", "A shell's centre is the mean energy of the middle 80% of its filled states, over all its element's atoms, and its marks are the means around their 10% and 90% points. Its count includes its share of the bonds, so a formally empty shell has one too.", "Energies are from the Fermi level, and states are counted down to −12 eV, or −17 for Sb 5s, Sb 5p, As 4s and As 4p. A shell may have gaps between its marks, so its centre is a mean and needn't be a level. Weight in a distant band can pull a mark far out, and the centre too.", "Densities of states are of both spins, and are converged to about 5%, except beside narrow peaks and in dips. Those at the Fermi level are averaged over about 0.1 eV, so beside a steep edge they take in its tail.", "The rest of the states lies in shells that aren't named, such as most elements' outer s, or in no orbital, as between the atoms. Most metals' empty p shells aren't projected on, so their neighbours' counts and shares take in part of that weight.", "The empty d shell of Ca is projected on for the shares, and not for the counts.", "The d shell of Ca is wide enough to take in part of the neighbours' states, so its weight at the Fermi level can be too high.", "These states are calculated without spin–orbit coupling, which would split Sb 5p."], "values": {"filled_shells": {"Rh 4d": {"electrons_per_atom": 8.4, "centre_eV": -2.72, "lower_mark_eV": -5.2, "upper_mark_eV": -1.1}, "Sb 5s": {"electrons_per_atom": 1.5, "centre_eV": -10.57, "lower_mark_eV": -12.0, "upper_mark_eV": -6.0}, "Sb 5p": {"electrons_per_atom": 3.4, "centre_eV": -4.36, "lower_mark_eV": -6.4, "upper_mark_eV": -1.5}, "As 4s": {"electrons_per_atom": 1.6, "centre_eV": -12.66, "lower_mark_eV": -13.1, "upper_mark_eV": -6.4}, "As 4p": {"electrons_per_atom": 3.3, "centre_eV": -5.44, "lower_mark_eV": -6.7, "upper_mark_eV": -2.3}}, "states_at_the_fermi_level_per_eV_per_atom": 0.54, "mean_states_per_eV_per_atom_in_ranges_from_the_fermi_level": {"−1.5 to 0 eV": 0.64, "−0.3 to 0 eV": 0.46, "0 to 0.3 eV": 0.4, "0 to 1.5 eV": 0.44}, "shares_at_the_fermi_level_percent": {"Rh 4d": 69, "Sb 5p": 16, "As 4p": 5, "Ca 3d": 3, "Sb 5s": 2, "the rest": 5}, "states_at_the_fermi_level_per_eV_per_atom_of_its_element": {"Ca 3d": 0.21, "Rh 4d": 0.68, "Sb 5s": 0.035, "Sb 5p": 0.32, "As 4s": 0.007, "As 4p": 0.29}}, "structure": {"cell": {"a": 7.503, "c": 3.925}, "sites": [["Ca", "1a", 0, 0, 0], ["Rh", "3j", 0.529, 0.471, 0], ["Rh", "3k", 0.207, 0.793, 0.5], ["Sb", "3k", 0.8114, 0.1886, 0.5], ["As", "1c", "1/3", "2/3", 0]], "relaxed_in": "r²SCAN", "starting_structure": "a calculated one from the Open Quantum Materials Database"}, "ground_state": {"method": "r²SCAN", "program": "our DFT code", "energy_above_hull_meV_per_atom": 23, "magnetic_order": "none"}, "notes_on_the_results": {"notes": ["Within 1.5 eV of the Fermi level the density of states, per eV and atom and averaged over about 0.1 eV, is highest (1.82) at the lower end of that range. Within 1.5 eV of the Fermi level it is lowest (0.34) at −0.30 eV."]}, "run_times": {"this_property": ["Our DFT code, r²SCAN single point with density of states, 2 runs (11 atoms, 324 k-points, 1,700-point k-mesh for the density of states): 33 to 36 s each on 16 vCPUs (AMD EPYC).", "Of these, the runs added for the analysis of the shells (methods run: r²SCAN) used 8.8 vCPU-minutes.", "Of these, the runs added for the analysis of the Fermi level (methods run: r²SCAN) used 9.6 vCPU-minutes.", "A calculation may also rest on runs that weren't added for it."]}}